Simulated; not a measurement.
{"formula": "Cs4Ca3Cl10", "space_group": "I4/mmm", "property": "electric field gradients and quadrupole couplings", "method": {"name": "r²SCAN+rVV10", "program": "dft", "known_error": "In our tests on 74 crystals, 83 quadrupole couplings of various elements lay typically 10% from the measured ones, and within 25% four times in five, though small ones can be far off."}, "notes": ["The gradients are for atoms at rest. Vzz is the tensor's principal value of largest size. A coupling is the size of eQVzz/h, for the isotope's tabulated quadrupole moment Q (Stone, IAEA, INDC(NDS)-0833, 2021). A site's number counts its element's sites in the structure's order.", "The remaining notes are on the crystal's structure and ground state.", "The gap of a halide in r²SCAN+rVV10 is typically 25 to 35% too narrow, by our tests."], "structure": {"cell": {"a": 5.356, "c": 38.466}, "sites": [["Cs", "4e", 0, 0, 0.2987], ["Cs", "4e", 0, 0, 0.4314], ["Ca", "2a", 0, 0, 0], ["Ca", "4e", 0, 0, 0.1404], ["Cl", "4c", 0, 0.5, 0], ["Cl", "4e", 0, 0, 0.0699], ["Cl", "4e", 0, 0, 0.2102], ["Cl", "8g", 0, 0.5, 0.1378]], "relaxed_in": "r²SCAN+rVV10", "starting_structure": "a calculated one from the Alexandria database"}, "values": {"sites": {"Cs1": {"Vzz_1e21_V_per_m2": -2.96, "asymmetry": 0.0, "isotope": "133Cs", "quadrupole_coupling_size_MHz": 0.246, "highest_NQR_line_MHz": 0.053}, "Cs2": {"Vzz_1e21_V_per_m2": 0.51, "asymmetry": 0.0, "isotope": "133Cs", "quadrupole_coupling_size_MHz": 0.042, "highest_NQR_line_MHz": 0.009}, "Ca1": {"Vzz_1e21_V_per_m2": 0.015, "asymmetry": 0.0, "isotope": "43Ca", "quadrupole_coupling_size_MHz": 0.014, "highest_NQR_line_MHz": 0.003}, "Ca2": {"Vzz_1e21_V_per_m2": -0.34, "asymmetry": 0.0, "isotope": "43Ca", "quadrupole_coupling_size_MHz": 0.332, "highest_NQR_line_MHz": 0.071}, "Cl1": {"Vzz_1e21_V_per_m2": 3.02, "asymmetry": 0.07, "Vzz_axis": "at right angles to c (towards a neighbouring Ca)", "isotope": "35Cl", "quadrupole_coupling_size_MHz": 5.97, "highest_NQR_line_MHz": 2.99}, "Cl2": {"Vzz_1e21_V_per_m2": 3.24, "asymmetry": 0.0, "Vzz_axis": "along c (towards a neighbouring Ca)", "isotope": "35Cl", "quadrupole_coupling_size_MHz": 6.4, "highest_NQR_line_MHz": 3.2}, "Cl3": {"Vzz_1e21_V_per_m2": 1.14, "asymmetry": 0.0, "Vzz_axis": "along c (towards a neighbouring Ca)", "isotope": "35Cl", "quadrupole_coupling_size_MHz": 2.24, "highest_NQR_line_MHz": 1.12}, "Cl4": {"Vzz_1e21_V_per_m2": 3.01, "asymmetry": 0.19, "Vzz_axis": "at right angles to c (towards a neighbouring Ca)", "isotope": "35Cl", "quadrupole_coupling_size_MHz": 5.94, "highest_NQR_line_MHz": 2.99}}}, "ground_state": {"method": "r²SCAN+rVV10", "program": "dft", "energy_above_hull_meV_per_atom": 1, "magnetic_order": "none"}, "notes_on_the_results": {"notes": ["By Löwdin's projections, Cl1's p orbital along the axis of Vzz holds 1.81 electrons, and the two across it 1.86 each on average; Cl2's p orbital along the axis of Vzz holds 1.81 electrons, and the two across it 1.86 each on average; Cl4's p orbital along the axis of Vzz holds 1.81 electrons, and the two across it 1.85 each on average. These counts move charge from anions to cations, so they compare only between sites with like neighbours, and to about 0.03 electron. In our tests an imbalance of under 0.2 electron followed the gradient poorly."]}, "run_times": {"this_property": ["r²SCAN+rVV10 single point with electric field gradients (17 atoms, 81 k-points): 37 s on 4 vCPUs (Intel Xeon).", "r²SCAN+rVV10 single point (17 atoms, 81 k-points): 57 s on 4 vCPUs (Intel Xeon).", "Together these used 6.3 vCPU-minutes."]}}